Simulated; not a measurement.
{"formula": "SrCu2GeSe4", "space_group": "Ama2", "property": "elastic stiffness", "method": {"name": "r²SCAN, from the stresses under strains of about 1% with the atoms relaxed, at 0 K", "program": "dft", "known_error": "In our tests of r²SCAN on semiconductors and insulators without moments, the bulk modulus was typically 6% from the measured one (167 crystals), and the shear modulus 4%, mostly too high (57)."}, "notes": ["The constants are the independent ones, in Voigt's notation, with x along a and y in the plane of a and b.", "The first three moduli are a polycrystal's, as Hill's means of Reuss's and Voigt's bounds, and they give the sound speeds and the Debye temperature. The hydrostatic bulk modulus is a single crystal's, in the limit of zero pressure. The minimum conductivity is Cahill's estimate of what vibrations alone would carry in the same solid fully disordered, at high temperature, and isn't the crystal's.", "An elastically stable crystal can still have unstable vibrations.", "The remaining notes are on the crystal's structure and ground state.", "r²SCAN puts Cu's and Ag's filled d levels too high, so such a compound's gap is typically 0.6 to 1.1 eV too narrow, and can close."], "values": {"bulk_modulus_GPa": 46.6, "shear_modulus_GPa": 25.1, "young_modulus_GPa": 63.9, "poisson_ratio": 0.27, "elastically_stable": true, "elastic_constants_GPa": {"C11": 95.4, "C12": 31.4, "C13": 32.6, "C22": 69.7, "C23": 18.8, "C33": 96.9, "C44": 19.9, "C55": 26.5, "C66": 22.1}, "density_g_per_cm3": 5.24, "hydrostatic_bulk_modulus_GPa": 45.8, "bulk_modulus_bounds_GPa": [45.8, 47.5], "shear_modulus_bounds_GPa": [24.6, 25.6], "universal_anisotropy_index": 0.25, "bulk_over_shear_modulus": 1.86, "young_moduli_along_x_y_z_GPa": [74.9, 58.6, 84.7], "linear_compressibilities_along_x_y_z_per_TPa": [4.77, 10.4, 6.7], "longitudinal_sound_speed_km_per_s": 3.91, "transverse_sound_speed_km_per_s": 2.19, "mean_sound_speed_km_per_s": 2.44, "debye_temperature_K": 252, "minimum_lattice_thermal_conductivity_W_per_m_K": 0.56}, "measured": ["The measured Debye temperature is 240 K, from the low-temperature heat capacity, on a polycrystal (Kuo et al., Journal of Materials Chemistry A, 2019).", "Measured: density 5.279 g/cm³ (orthorhombic, single crystal, from X-ray cell)."], "structure": {"cell": {"a": 10.763, "b": 10.816, "c": 6.57}, "sites": [["Sr", "4a", 0, 0, 0], ["Cu", "8c", 0.1301, 0.2189, 0.4054], ["Ge", "4b", 0.25, 0.3536, 0.903], ["Se", "4b", 0.25, 0.0522, 0.2451], ["Se", "4b", 0.25, 0.3934, 0.2587], ["Se", "8c", 0.0765, 0.2471, 0.7589]], "relaxed_in": "r²SCAN", "starting_structure": "a calculated one from the Materials Project"}, "ground_state": {"method": "r²SCAN", "program": "dft", "energy_above_hull_meV_per_atom": 12, "magnetic_order": "none"}, "run_times": {"this_property": ["r²SCAN relaxation in a fixed cell for the elastic constants, 5 runs (16 atoms, 144 k-points, 5 steps): 58 s to 3.4 min each on 16 vCPUs, summing to 9.5 min.", "r²SCAN relaxation in a fixed cell for the elastic constants (16 atoms, 144 k-points, 5 steps): 6 s on one H100 GPU.", "r²SCAN relaxation in a fixed cell for the elastic constants (16 atoms, 144 k-points, 2 steps): 1.9 min on 4 vCPUs (Intel Xeon 6975P-C).", "Together these used 2.7 vCPU-hours and 6 s of an H100."]}}